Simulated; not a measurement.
{"formula": "Pd3Au2Bi", "space_group": "Cmmm", "property": "optical response and colour of a metal", "method": {"name": "r²SCAN", "program": "dft", "known_error": "In our tests on 21 metals, its reflectance near 633 nm missed the measured one by 4 percentage points in the median, but by 19 to 28 in copper, TiN and AuAl₂, and in an earlier test by 38 in VN."}, "notes": ["The spectrum is that of independent particles, without local fields or spin–orbit coupling. The free electrons' damping isn't calculated, but taken as 0.1 eV. The transitions between bands are smeared by 0.1 eV, and their lifetimes, which would smooth peaks and dips, are left out.", "A reflectance is a flat surface's at normal incidence, and the colour is that of its mirror reflection in daylight. They and ε are means over polarisations. The film is free-standing and has that mean ε, and the sunlight is AM1.5G. The sphere is far smaller than the wavelength, and a value for a range is a mean over photon energy. The dip is the lowest clear local minimum from 390 to 750 nm, and its place is only rough.", "r²SCAN puts the filled d bands of Au too high, so any transitions from them begin too low, in a true metal by some tenths of an eV.", "The lowest plasmon is taken as the first energy at which ε₁ rises through zero with an ε₂ under 2, or under 5 if that zero is sharp."], "caution": "The crystal's structure or ground state is in some doubt; see the notes after the results.", "values": {"unscreened_plasma_energy_of_free_electrons_eV": 4.49, "least_unscreened_plasma_energy_over_polarisations_eV": 3.72, "polarisation_of_plasmon_and_onset": "along c", "lowest_plasmon_eV": null, "interband_onset_eV": null, "reflectance_percent": {"450 nm": 59, "550 nm": 61, "633 nm": 59, "650 nm": 59}, "permittivity_at_633_nm": {"ε1": -1.3, "ε2": 25}, "dip_in_reflectance": {"wavelength_nm": 720, "reflectance_percent": 58}, "interband_ε2": {"0.5 eV": 39, "0.75 eV": 54, "1 eV": 47, "1.25 eV": 35, "1.5 eV": 27, "2 eV": 25, "3 eV": 12, "5 eV": 6.5}, "plasmonic_quality_−ε1/ε2_at_633_nm": 0.05, "colour_CIELAB": {"L*": 82, "a*": -3, "b*": 1, "C*": 3}, "sunlight_absorbed_by_an_opaque_piece_percent": 37, "daylight_through_a_10_nm_film_percent": 17, "width_of_hyperbolic_range_eV": 0.0, "absorption_of_a_small_sphere_in_water_um2_per_um3": {"400 to 700 nm": 14, "700 to 1350 nm": 4.4}, "mean_interband_ε2_from_800_to_2500_nm": 41}, "structure": {"cell": {"a": 4.194, "b": 12.58, "c": 3.98}, "sites": [["Pd", "2a", 0, 0, 0], ["Pd", "4i", 0, 0.3324, 0], ["Au", "4j", 0, 0.1735, 0.5], ["Bi", "2c", 0.5, 0, 0.5]], "relaxed_in": "r²SCAN", "starting_structure": "a calculated one from the Alexandria database"}, "ground_state": {"method": "r²SCAN", "program": "dft", "energy_above_hull_meV_per_atom": 34, "magnetic_order": "none"}, "notes_on_the_results": {"notes": ["The free electrons' plasma energy is 4.49 eV (4.2 along a, 3.7 along b and 5.4 along c). The plasmon is given for light polarised along c, where the crystal conducts best. That polarisation's ε₁ first rises through zero at 0.67 eV, but with an ε₂ of 58 that is too damped to count as a plasmon. That polarisation has no plasmon up to 24 eV.", "Up to 8 eV, the mean ε₂ of the transitions between bands has a local peak of 57 at 0.8 eV. For light polarised along c, the ε₂ of the transitions between bands is already over 1 at 0.3 eV, the lowest energy that is looked at, so no onset is given.", "At 633 nm, by axis, ε is 4.4 + 26i along a, −0.47 + 26i along b and −7.8 + 23i along c. Depending on the polarisation, it reflects 56% along a, 58% along b and 63% along c, a contrast of 7 points.", "The absorption of a small sphere of it in water has no strong, clear peak between 0.5 and 5 eV, but rises to 74 μm² per μm³ by 5 eV. The sphere's plasmon needs ε₁ near −3.5 and a small ε₂.", "From 0.57 eV to 1.38 eV, ε₁ is negative for one polarisation and positive for another, and that is the widest of several such stretches. But to count as hyperbolic it has to be larger in size than ε₂ in both, and no such range is 0.05 eV wide. Within that stretch it comes nearest at 0.87 eV, where ε is −5.3 + 50i along a, 11 + 47i along b and −19 + 79i along c.", "The remaining notes are on the crystal's structure and ground state.", "Another structure of this formula, one from Alexandria in space group P-3m1, lies 12 meV per atom below the crystal."]}, "run_times": {"this_property": ["r²SCAN single point with independent-particle optics (6 atoms, 576 k-points, 288-point k-mesh for the optics, 102 bands, k·p interpolation between the k-points): 1.8 min on 4 vCPUs (Intel Xeon)."]}}